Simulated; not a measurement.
{"formula": "Cu4Te2SeS", "space_group": "I-42m", "property": "Bader charges", "method": {"name": "r²SCAN, with Bader's analysis of the density", "program": "our DFT code", "known_error": "In our tests on over 100 crystals, our DFT code's and VASP's mean charges of an element differed by 0.01 e in the median, and by about 0.3 e at most, in perchlorates, where our DFT code's match a calculation with all the electrons."}, "notes": ["A Bader charge is not an oxidation state: in a salt it's usually smaller, and in an alloy it also counts how the atoms share the space.", "Our own script averages the atoms' charges, and gives any maximum of the density on a bond between two like atoms of a non-metal or metalloid to those atoms.", "Electrons between the atoms, as in an electride, count as an atom's unless the density has a maximum there.", "The values leave out spin–orbit coupling."], "structure": {"cell": {"a": 5.49, "c": 11.411}, "sites": [["Cu", "8i", 0.24, 0.24, 0.3933], ["Te", "4d", 0, 0.5, 0.25], ["Se", "2a", 0, 0, 0], ["S", "2b", 0, 0, 0.5]], "relaxed_in": "r²SCAN", "starting_structure": "a calculated one from the Alexandria database"}, "values": {"mean_charges_e": {"Cu": 0.39, "Te": -0.11, "Se": -0.58, "S": -0.77}, "mean_basin_volumes_Å3": {"Cu": 14.7, "Te": 31.9, "Se": 26.5, "S": 23.0}}, "ground_state": {"method": "r²SCAN", "program": "our DFT code", "energy_above_hull_meV_per_atom": 9, "magnetic_order": "none"}, "run_times": {"this_property": ["Our DFT code, r²SCAN single point with Bader charges (8 atoms, 600 k-points): 34 s on 4 vCPUs (AMD EPYC)."]}}